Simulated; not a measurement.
{"subject": "A step of wet etching: the Si–H bond of SiH₂(GeH₃)–H, attacked in water by HF, with 3 further water molecules", "context": "The cluster is a free molecule that stands for one site of SiGe, with no lattice to hold it. The etchant is met in dilute HF. Clusters and etchants are crossed systematically, so this needn't be a workable etch, and one step's rate isn't a film's etch rate.", "cluster_smiles": "[GeH3][SiH2:1][H:2]", "etchant_smiles": "[FH:3]", "numbered_atoms": "1 is the centre, 2 leaves it, and 3 or an atom like it attacks. Protons on N, O, S and halogens are free to move, so the names are of the starting forms.", "total_charge": 0, "method": {"search": "A learned potential (OrbMol-v2), with a correction for the solvent that we fitted to DFT, searched at random for the complexes, intermediates and saddles, with protons passing directly or by way of the other molecules. It kept only paths on which the named etchant breaks the named bond, though a water may bind the centre too, and which leave the cluster's other bonds whole. So an attack by another of the molecules, on another bond or on a capping group may be faster. Most of that search ran on a quicker network that we taught to copy the potential, which then refined the lowest. All structures are closed shells, so no path by way of radicals, or of the solid's own electrons and holes, was searched.", "structures_and_vibrations": "B3LYP-D4 in PySCF, in a C-PCM continuum of water with SMD's radii (but at least 2 Å for metals), then converged the lowest candidates, followed each saddle downhill to both its ends by relaxations in short steps, and gave the vibrations, by differences of its forces. Its basis is def2-SVP on H to F, and def2-TZVP on heavier atoms without the main groups' f functions, with diffuse functions on N, chalcogens and halogens. Every structure, vibration and energy here is from DFT or beyond. ", "energies": "Final energies are single points by PySCF, in the def2-TZVPD basis with density fitting, in SMD's continuum of water at 25 °C, with SMD18's radii for Br and I and at least 2 Å for each metal. Elements past Kr have def2's scalar-relativistic core potentials, and there is no other relativity, no spin–orbit coupling and no counterpoise correction. The second continuum is C-PCM, with 1.2 times the van der Waals radii (1.32 Å for H, and at least 2.4 Å for metals) and no surface tensions. The values in a vacuum are on the same structures. There most ions with two or more negative charges don't bind their last electrons, which only the basis holds in. CCSD(T) is a composite estimate of its basis limit in a vacuum, with ωB97M-V's solvation energy added: Hartree–Fock in quadruple zeta, MP2's correlation extrapolated from triple and quadruple zeta (both by PySCF), and Psi4's DLPNO-CCSD(T) less its local MP2 in triple zeta, with its normal cut-offs, but for a tight one on pairs and looser ones on triples. The bases are jun-cc-pV(n+d)Z for H, B to F and Al to Cl, cc-pwCVnZ for the d block, and aug-cc-pwCVnZ less its highest diffuse shell for the heavier p block, with core potentials from Cu on. The d block's outer cores and the heavier p block's d shells are correlated, and other cores are frozen. On 14 small reactions of ours, the local approximation was 0.014 eV (0.6% of their mean size) from canonical CCSD(T) on average, and at most 0.04 eV (3%), and bound every complex a little too weakly.", "charges_and_bond_orders": "Charges, Wiberg's bond orders (both in intrinsic atomic orbitals) and frontier levels are ωB97M-V's in SMD. Atoms are numbered by their lines in that point's own structure, and angles are in degrees.", "free_energies": "A free energy adds to each method's energy the zero-point and thermal terms of a rigid rotor and harmonic oscillator, with Grimme's free-rotor entropy for soft modes, at 1 mol/L. Each state is the lowest arrangement that was found for it, with no symmetry number or entropy of conformers, so values are for one bond. Changes of conformer and of hydrogen bonds, the moves of protons away from an intermediate's centre or within the reactants' and products' complexes, and a metal's uptake of water are all taken to be fast.", "barriers_and_rates": "The barrier is the largest rise in free energy along the path, from the separate reactants, their complex, or any intermediate that is reached before that rise's top. B3LYP-D4, with estimated thermal terms, judges which minima off the path are so reached. But where such a minimum seemed deep enough to raise the barrier, and its way in lay within about 30 kJ/mol of that top, ωB97M-V at 25 °C settles it for all methods. Every method's barrier is along the path that is lowest by ωB97M-V, which needn't be its own lowest. Rates are Eyring's, with no tunnelling or recrossing. The continuum is that of pure water at 25 °C at every temperature, which is a rough stand-in for a hot or concentrated bath, and its own entropy is counted in the energy. Bringing molecules together costs a gas's entropy here, so a barrier from the separate reactants probably grows too fast with temperature, by roughly 15 kJ/mol in 100 K, and these rates give no reliable activation energy."}, "known_errors": "These calculations missed their check against measurements, in every method. On 31 measured rates of molecules in water, ωB97M-V's barriers are 13 kJ/mol (17%) off on average, which is over a hundredfold in rate. It orders 49 of 53 clearly different pairs of molecules' rates rightly, but its differences are about as far off as the measured ones are large. Against 19 etch rates of Si, Ge and their compounds, each taken as one site's barrier, it's 27 kJ/mol (30%) off, and orders only 16 of 21 clear pairs rightly, so it doesn't predict selectivities. Its 22 activation energies are 30 kJ/mol (51%) too low on average. No molecule tested an oxidation, fluoride's attack on Si, or any bond of Si or Ge but Si–O, and nothing tested HfO₂, ZrO₂, a low-k film or any III–V compound but AlN. For Si–Si and Si–H bonds, ωB97M-V's barriers are 4 kJ/mol (5%) off on average against five etch rates of silicon, in baths with no oxidant. In our own tests, three new searches in place of the one, with an earlier and less thorough way of following them up, moved 102 barriers by 4 kJ/mol (6%) on average, 13 of them by over 10, and by at most 26. Converging and vibrating the structures again in a triple-zeta basis on every atom moved 21 smaller cases' barriers by 1.2 kJ/mol (1.4%) on average, and by at most 4. The forces leave out the grid's response. Adding it, on a finer grid, moved 34 structures' free energies by 0.3 kJ/mol on average (0.4% of a typical barrier), and by at most 3.", "separate_reactants": {"about": "The zero of every level is the cluster alone at 1 mol/L, and the etchant together with its waters at 1 mol/L, each in the continuum.", "cluster": {"centre": "Si1", "centre's_charge": 0.43, "centre's_neighbours": [{"atoms": "Si1–H3", "group": "H, which leaves", "length_ang": 1.486, "bond_order": 0.96, "charge": -0.13}, {"atoms": "Si1–Ge2", "group": "GeH₃", "length_ang": 2.39, "bond_order": 1.01, "charge": 0.23, "angle_from_the_leaving_atom": 110}, {"atoms": "Si1–H4", "group": "H", "length_ang": 1.486, "bond_order": 0.96, "charge": -0.13, "angle_from_the_leaving_atom": 109}, {"atoms": "Si1–H5", "group": "H", "length_ang": 1.486, "bond_order": 0.96, "charge": -0.13, "angle_from_the_leaving_atom": 109}], "highest_filled_eV": -10.049, "lowest_empty_eV": 1.314}, "etchant_with_its_waters": {"molecules": "HF + 3 H₂O", "highest_filled_eV": -11.694}}, "mechanism": "associative: the centre takes a new group, and the bond breaks afterwards", "lowest_path_found": [{"point": "the reactants' complex", "molecules": "GeSiH₆ + HF + 3 H₂O", "free_energy_at_25_C_kJ_per_mol": {"ωB97M-V": 27.1, "PBE0-D3(BJ)": 25.6, "r²SCAN-D4": 27.0, "LC-ωPBE-D3(BJ)": 26.3, "CCSD(T)": 28.6, "ωB97M-V in C-PCM": 37.3}, "energy_without_thermal_terms_by_ωB97M-V_kJ_per_mol": -16.3, "centre": "Si2", "centre's_charge": 0.43, "centre's_neighbours": [{"atoms": "Si2–H3", "group": "H, which leaves", "length_ang": 1.487, "bond_order": 0.96, "charge": -0.13}, {"atoms": "Si2–Ge1", "group": "GeH₃", "length_ang": 2.389, "bond_order": 1.01, "charge": 0.22, "angle_from_the_leaving_atom": 110}, {"atoms": "Si2–H11", "group": "H", "length_ang": 1.487, "bond_order": 0.96, "charge": -0.13, "angle_from_the_leaving_atom": 108}, {"atoms": "Si2–H12", "group": "H", "length_ang": 1.483, "bond_order": 0.96, "charge": -0.13, "angle_from_the_leaving_atom": 109}]}, {"point": "saddle 1", "what": "Between the two ends of its descents, Si2–F4 forms, H16 moves from F4 to O6 and H19 moves from O6 to O7.", "unstable_mode_per_cm": "435i", "that_mode_mostly_changes": ["O6–H19", "O7–H19"], "free_energy_at_25_C_kJ_per_mol": {"ωB97M-V": 72.4, "PBE0-D3(BJ)": 69.3, "r²SCAN-D4": 65.4, "LC-ωPBE-D3(BJ)": 75.7, "CCSD(T)": 83.5, "ωB97M-V in C-PCM": 81.1}, "energy_without_thermal_terms_by_ωB97M-V_kJ_per_mol": 34.1, "note": "By ωB97M-V, with the thermal terms, it lies under a neighbouring minimum, and so is no barrier from that side.", "centre": "Si2", "centre's_charge": 0.69, "centre's_neighbours": [{"atoms": "Si2–H3", "group": "H, which leaves", "length_ang": 1.492, "bond_order": 0.89, "charge": -0.2}, {"atoms": "Si2–Ge1", "group": "GeH₃", "length_ang": 2.506, "bond_order": 0.81, "charge": 0.03, "angle_from_the_leaving_atom": 92}, {"atoms": "Si2–F4", "group": "F", "length_ang": 1.898, "bond_order": 0.29, "charge": -0.66, "hydrogen_bonds_accepted": 1, "angle_from_the_leaving_atom": 87}, {"atoms": "Si2–H11", "group": "H", "length_ang": 1.487, "bond_order": 0.91, "charge": -0.18, "angle_from_the_leaving_atom": 119}, {"atoms": "Si2–H12", "group": "H", "length_ang": 1.485, "bond_order": 0.92, "charge": -0.17, "angle_from_the_leaving_atom": 120}], "other_changing_bonds": [{"atoms": "F4–H16", "length_ang": 1.514, "bond_order": 0.16}, {"atoms": "O6–H19", "length_ang": 1.238, "bond_order": 0.39}, {"atoms": "O7–H19", "length_ang": 1.179, "bond_order": 0.45}], "other_imaginary_modes_counted_as_real_per_cm": ["10i"]}, {"point": "intermediate 1", "what": "an adduct", "molecules": "GeSiH₆F⁻ + H₃O⁺ + 2 H₂O", "free_energy_at_25_C_kJ_per_mol": {"ωB97M-V": 76.4, "PBE0-D3(BJ)": 74.3, "r²SCAN-D4": 70.6, "LC-ωPBE-D3(BJ)": 81.1, "CCSD(T)": 86.8, "ωB97M-V in C-PCM": 87.2}, "energy_without_thermal_terms_by_ωB97M-V_kJ_per_mol": 32.3, "centre": "Si2", "centre's_charge": 0.71, "centre's_neighbours": [{"atoms": "Si2–H3", "group": "H, which leaves", "length_ang": 1.493, "bond_order": 0.89, "charge": -0.2}, {"atoms": "Si2–Ge1", "group": "GeH₃", "length_ang": 2.52, "bond_order": 0.79, "charge": 0.02, "angle_from_the_leaving_atom": 91}, {"atoms": "Si2–F4", "group": "F", "length_ang": 1.862, "bond_order": 0.31, "charge": -0.66, "hydrogen_bonds_accepted": 1, "angle_from_the_leaving_atom": 88}, {"atoms": "Si2–H11", "group": "H", "length_ang": 1.488, "bond_order": 0.91, "charge": -0.19, "angle_from_the_leaving_atom": 120}, {"atoms": "Si2–H12", "group": "H", "length_ang": 1.486, "bond_order": 0.91, "charge": -0.17, "angle_from_the_leaving_atom": 120}], "imaginary_modes_counted_as_real_per_cm": ["10i"]}, {"point": "saddle 2", "what": "Between the two ends of its descents, Si2–H3 breaks and H14 moves from O5 to H3.", "unstable_mode_per_cm": "992i", "that_mode_mostly_changes": ["H3–H14", "O5–H14"], "free_energy_at_25_C_kJ_per_mol": {"ωB97M-V": 83.3, "PBE0-D3(BJ)": 76.7, "r²SCAN-D4": 69.8, "LC-ωPBE-D3(BJ)": 83.6, "CCSD(T)": 93.4, "ωB97M-V in C-PCM": 94.1}, "energy_without_thermal_terms_by_ωB97M-V_kJ_per_mol": 44.4, "centre": "Si2", "centre's_charge": 0.78, "centre's_neighbours": [{"atoms": "Si2–H3", "group": "H, which leaves", "length_ang": 1.746, "bond_order": 0.43, "charge": -0.28}, {"atoms": "Si2–Ge1", "group": "GeH₃", "length_ang": 2.397, "bond_order": 0.95, "charge": 0.17, "angle_from_the_leaving_atom": 86}, {"atoms": "Si2–F4", "group": "F", "length_ang": 1.732, "bond_order": 0.42, "charge": -0.68, "hydrogen_bonds_accepted": 0, "angle_from_the_leaving_atom": 177}, {"atoms": "Si2–H11", "group": "H", "length_ang": 1.485, "bond_order": 0.91, "charge": -0.18, "angle_from_the_leaving_atom": 86}, {"atoms": "Si2–H12", "group": "H", "length_ang": 1.487, "bond_order": 0.9, "charge": -0.18, "angle_from_the_leaving_atom": 83}], "other_changing_bonds": [{"atoms": "H3–H14", "length_ang": 1.051, "bond_order": 0.34}, {"atoms": "O5–H14", "length_ang": 1.178, "bond_order": 0.47}]}, {"point": "the products' complex", "molecules": "GeSiH₇OF + H₂ + 2 H₂O", "free_energy_at_25_C_kJ_per_mol": {"ωB97M-V": -38.0, "PBE0-D3(BJ)": -22.0, "r²SCAN-D4": -30.6, "LC-ωPBE-D3(BJ)": -31.2, "CCSD(T)": -34.8, "ωB97M-V in C-PCM": -37.3}, "energy_without_thermal_terms_by_ωB97M-V_kJ_per_mol": -66.5, "centre": "Si2", "centre's_charge": 0.93, "centre's_neighbours": [{"atoms": "Si2–H3", "group": "H₂, which leaves", "length_ang": 3.656, "bond_order": 0, "charge": 0.0}, {"atoms": "Si2–Ge1", "group": "GeH₃", "length_ang": 2.388, "bond_order": 0.97, "charge": 0.18}, {"atoms": "Si2–F4", "group": "F", "length_ang": 1.675, "bond_order": 0.53, "charge": -0.63, "hydrogen_bonds_accepted": 0}, {"atoms": "Si2–O7", "group": "OH₂", "length_ang": 2.435, "bond_order": 0.17, "charge": -0.76, "hydrogen_bonds_accepted": 0}, {"atoms": "Si2–H11", "group": "H", "length_ang": 1.477, "bond_order": 0.92, "charge": -0.17}, {"atoms": "Si2–H12", "group": "H", "length_ang": 1.476, "bond_order": 0.92, "charge": -0.17}], "imaginary_modes_counted_as_real_per_cm": ["20i"]}], "barrier": {"at_25_C_kJ_per_mol": {"ωB97M-V": 83.3, "PBE0-D3(BJ)": 76.7, "r²SCAN-D4": 70.6, "LC-ωPBE-D3(BJ)": 83.6, "CCSD(T)": 93.4, "ωB97M-V in C-PCM": 94.1}, "range_over_the_methods_kJ_per_mol": 23.5, "that_range_as_percent_of_ωB97M-V's_barrier": 28, "by_ωB97M-V_it_runs": "from the separate reactants to saddle 2", "its_parts_by_ωB97M-V_kJ_per_mol": {"energy_in_a_vacuum": 81.9, "the_continuum": -37.5, "zero_point_energy": -4.4, "thermal_enthalpy": 2.4, "minus_T_times_entropy": 40.9}, "the_same_rise_by_the_structures'_B3LYP-D4_kJ_per_mol": 96.1}, "rates": [{"celsius": 25, "barrier_by_ωB97M-V_kJ_per_mol": 83.3, "log10_of_the_rate_per_second_with_1_mol_per_L_of_etchant": {"ωB97M-V": -1.8, "PBE0-D3(BJ)": -0.6, "r²SCAN-D4": 0.4, "LC-ωPBE-D3(BJ)": -1.8, "CCSD(T)": -3.6, "ωB97M-V in C-PCM": -3.7}, "log10_of_the_dilute_rate_constant_from_the_separate_reactants_by_ωB97M-V_L_per_mol_s": -1.8}, {"celsius": 80, "barrier_by_ωB97M-V_kJ_per_mol": 91.6, "log10_of_the_rate_per_second_with_1_mol_per_L_of_etchant": {"ωB97M-V": -0.7, "PBE0-D3(BJ)": 0.3, "r²SCAN-D4": 1.3, "LC-ωPBE-D3(BJ)": -0.7, "CCSD(T)": -2.2, "ωB97M-V in C-PCM": -2.3}}], "net_reaction": {"about": "That bond's reaction with the neutral reagent, between separate molecules in the continuum with no explicit water, each at 1 mol/L but for water, which is pure. Against eight measured equilibria, ωB97M-V's net reactions are 28 kJ/mol (109%) too favourable for the four in which HF replaces a borate's OH, and 6 (47%) off on average for the rest. Against the NBS tables (Wagman et al., J. Phys. Chem. Ref. Data 11, Suppl. 2, 1982), ωB97M-V in SMD hydrates a lone HF 14 kJ/mol (43%) too weakly, and a water 4 kJ/mol (16%) too strongly, which by itself makes the side with HF too high.", "smiles": "F + [SiH3][GeH3] >> F[SiH2][GeH3] + [H][H]", "free_energy_at_25_C_kJ_per_mol": {"ωB97M-V": -81.6, "PBE0-D3(BJ)": -72.0, "r²SCAN-D4": -86.2, "LC-ωPBE-D3(BJ)": -76.4, "CCSD(T)": -80.3, "ωB97M-V in C-PCM": -85.2}, "energy_without_thermal_terms_by_ωB97M-V_kJ_per_mol": -78.8}, "other_saddles_or_held_points": {"about": "These are the structures' own B3LYP-D4 energies, with no thermal terms, above the reactants' complex. None is on the paths above.", "list": [{"between": ["the reactants' complex", "the products' complex"], "is_a_saddle": true, "energy_kJ_per_mol": 72.5, "changing_bonds_ang": ["Si–H 1.72", "Si–F 1.76", "H–H 1.09", "O–H 1.15", "O–H 1.03", "O–H 1.53"]}]}, "starts_in_the_search": 10068, "series": ["Si–H, with H or GeH₃ on the centre, in which what changes is the number of GeH₃ groups on the centre", "Si(GeH₃)–H, with H or OH on the centre, in which what changes is the number of OH groups on the centre", "Si(GeH₃)–H, with H or F on the centre, in which what changes is the number of F groups on the centre", "SiH₂(GeH₃)–H with each etchant"], "structures_ang": {"the separate cluster": ["Si -0.064 -1.006 -0.659", "Ge 0.063 0.990 0.649", "H -1.444 -1.201 -1.174", "H 0.865 -0.924 -1.816", "H 0.305 -2.189 0.162", "H -0.323 2.220 -0.197", "H 1.495 1.201 1.182", "H -0.896 0.911 1.854"], "the reactants' complex": ["Ge 2.084 1.527 0.611", "Si 2.171 -0.626 -0.420", "H 2.662 -0.506 -1.818", "F -1.805 -0.904 -2.076", "O -1.472 1.233 -0.998", "O -1.836 -2.201 0.410", "O -1.479 0.304 1.511", "H 1.464 1.435 2.021", "H 1.236 2.508 -0.225", "H 3.502 2.120 0.748", "H 3.100 -1.512 0.330", "H 0.829 -1.257 -0.440", "H -1.642 0.016 -1.658", "H -1.424 0.991 -0.028", "H -0.614 1.634 -1.211", "H -2.709 -2.584 0.586", "H -1.877 -1.892 -0.518", "H -0.609 0.355 1.937", "H -1.582 -0.641 1.237"], "saddle 1": ["Ge 2.040 -0.539 -2.306", "Si -0.323 -0.635 -1.476", "H -0.335 0.824 -1.165", "F -2.106 -0.678 -0.828", "O 1.023 1.713 1.168", "O -2.467 -0.376 1.654", "O -0.296 0.013 2.644", "H 3.109 -0.086 -1.252", "H 2.322 0.441 -3.497", "H 2.655 -1.880 -2.837", "H 0.015 -1.604 -0.400", "H -0.866 -1.112 -2.773", "H 0.203 -0.822 2.641", "H 0.903 2.628 1.469", "H 0.641 1.690 0.273", "H -2.360 -0.479 0.652", "H -3.033 0.401 1.800", "H 0.227 0.672 2.076", "H -1.353 -0.172 2.156"], "intermediate 1": ["Ge 2.028 -0.552 -2.241", "Si -0.373 -0.617 -1.478", "H -0.347 0.845 -1.177", "F -2.138 -0.631 -0.885", "O 0.981 1.737 1.161", "O -2.470 -0.381 1.665", "O -0.205 -0.033 2.575", "H 3.067 -0.085 -1.161", "H 2.369 0.404 -3.439", "H 2.664 -1.903 -2.726", "H -0.053 -1.594 -0.403", "H -0.863 -1.086 -2.800", "H 0.291 -0.867 2.485", "H 0.785 2.636 1.473", "H 0.614 1.696 0.260", "H -2.398 -0.458 0.670", "H -3.026 0.395 1.839", "H 0.279 0.679 2.008", "H -1.203 -0.185 2.173"], "saddle 2": ["Ge -0.319 -0.012 -1.885", "Si 1.378 1.432 -1.003", "H 1.685 0.165 0.157", "F 1.149 2.702 -2.159", "O 0.331 -0.540 1.782", "O -0.665 -2.796 0.821", "O -1.689 1.168 1.771", "H -0.772 0.362 -3.319", "H 0.146 -1.488 -1.927", "H -1.593 0.010 -1.006", "H 1.070 2.290 0.170", "H 2.803 1.199 -1.360", "H -1.403 2.066 2.005", "H 1.048 -0.154 0.930", "H -0.439 0.109 1.811", "H -0.041 -1.412 1.444", "H -0.164 -3.588 1.075", "H -0.572 -2.742 -0.145", "H -1.953 1.229 0.837"], "the products' complex": ["Ge -0.508 -0.189 1.850", "Si -1.904 0.446 0.020", "H -0.402 -2.886 0.068", "F -3.060 -0.766 0.008", "O 2.098 1.347 -0.917", "O 1.431 -1.163 -1.813", "O -0.320 2.289 -0.133", "H 0.913 -0.548 1.372", "H -0.382 0.969 2.864", "H -1.078 -1.415 2.598", "H -2.763 1.630 0.228", "H -1.345 0.303 -1.338", "H -0.695 -3.068 -0.612", "H 2.698 1.253 -0.162", "H 1.905 0.421 -1.206", "H 2.181 -1.764 -1.942", "H 0.847 -1.631 -1.194", "H -0.208 2.792 0.688", "H 0.592 1.979 -0.379"]}, "run_times": ["search by a learned potential (OrbMol-v2) plus a model of solvation, 2 runs (11 to 19 atoms): 238 to 959 s each on 16 vCPUs (AMD EPYC).", "convergence of saddles, with the descents to their ends, by B3LYP-D4 in C-PCM water, in PySCF, 3 runs (19 atoms): 429 to 618 s each on 4 vCPUs (AMD EPYC).", "relaxation of the lowest candidates by B3LYP-D4 in C-PCM water, in PySCF, 8 runs (2 to 19 atoms): 12 to 488 s each on 4 vCPUs (AMD EPYC, Intel Xeon).", "vibrations by B3LYP-D4 in C-PCM water, in PySCF, 5 runs (19 atoms): 169 to 326 s each on 16 vCPUs (AMD EPYC, Intel Xeon).", "search by a learned potential (OrbMol-v2) plus a model of solvation, 4 runs (2 to 8 atoms): 11 to 27 s each on 4 vCPUs (AMD EPYC).", "vibrations by B3LYP-D4 in C-PCM water, in PySCF, 5 runs (2 to 11 atoms): 4 to 113 s each on 4 vCPUs (AMD EPYC).", "def2-TZVPD single points in PySCF, in four functionals in SMD water, and in ωB97M-V also in C-PCM and a vacuum, 10 runs (2 to 19 atoms): 5 to 297 s each on 4 vCPUs (AMD EPYC, Intel Xeon)."]}